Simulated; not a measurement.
{"material": "amorphous SiO₂/largely crystalline HfO₂ with an oxide layer of 75% Al and 25% B", "family": "dipole layers between amorphous silica and largely crystalline hafnia", "design": {"dopant": "Al", "codopant": "B", "share": 25}, "added_cations_1e14_per_cm2": {"Al": 5.44, "B": 1.81}, "method": "Learned potentials made this structure. NEP89 quenched the two films, and PET-MAD relaxed them, and then, with every mass set to 25 u, melted the middle of the stack at 5000 K, held it at 3200 K for 4.5 ps, cooled it to 1400 K in 9 ps and then to 100 K, and relaxed it. r²SCAN at 500 eV (PAW, Γ point, dipole correction) then relaxed it for up to 12 steps, towards 0.12 eV/Å. Atoms tagged 0 stayed where the potentials put them, and those tagged 2 moved as one body. The undoped stacks' and crystalline oxides' values were calculated beforehand in the DFT code, with the same PAW files. A threshold shift is the vacuum step of a blank, which is the same stack with a layer of HfO₂, less this stack's.", "check_against_measurements": "This method missed its check: for six elements, differences between mean shifts were 0.32 V off, where 0.25 was allowed and predicting no change gives 0.44. That supports a large change's direction, and not its size. The other quantities are unchecked. Measured with Al alone, in other stacks: +40 mV for each 10¹⁴/cm² (Suarez-Segovia et al., IEEE Electron Device Letters), and +0.12 V for 0.56 nm of its oxide (Zheng et al., IEEE Transactions on Electron Devices, 2022). No measured shift was compared for B.", "limits": "There is no silicon channel, gate metal or fixed charge, and the layer was put at the interface by hand. The potentials have no explicit long-range electrostatics. PET-MAD's energies favour large dipoles more than r²SCAN's do, so it probably exaggerates differences between layers. The slab's free faces can set its gap. The melt's height is fixed by an assumed volume for each oxide, which the added thickness mostly repeats.", "note": "This is one small glass. Its step scatters from glass to glass by 0.6 to 1.2 V, depending on the layer, so only the mean of many is a prediction. A state's shares are as the DFT code divides it among the atoms, and another division would give other shares.", "zero_of_the_shifts": "The blank only adds HfO₂ to HfO₂, which should shift nothing, yet its vacuum step lies 0.26 ± 0.05 V from that of the stack with no layer, for an unknown cause. So the zero of these shifts is unsure by about that much, and those from the blank were mostly more negative than the measured ones.", "threshold_shift_of_all_cells_V": {"mean": 0.13, "standard_error": 0.077, "cells": 128, "mean_from_the_stack_with_no_layer": 0.394}, "r2SCAN": {"vacuum_step_hafnia_less_silica_eV": -1.496, "slab_gap_eV": 4.317, "highest_filled_state_shares": {"Si": 0.0, "O": 0.95, "Hf": 0.04, "B": 0.0, "Al": 0.0}, "lowest_empty_state_shares": {"Si": 0.0, "O": 0.45, "Hf": 0.54, "B": 0.0, "Al": 0.0}, "threshold_shift_V": -0.044, "largest_force_left_eV_per_angstrom": 0.057, "dopants": {"Al": {"effective_coordination_number": 3.9, "oxygen_bond_angstrom": 1.77, "share_of_its_oxygens_on_Si": 0.45, "share_of_its_oxygens_on_Hf": 0.5}, "B": {"effective_coordination_number": 2.99, "oxygen_bond_angstrom": 1.366, "share_of_its_oxygens_on_Si": 0.5, "share_of_its_oxygens_on_Hf": 0.17}}, "Si_O_Si_bridges": 41, "oxygens_on_one_Si": 14, "O_O_bonds": 0}, "structure_from_the_learned_potentials": {"cell_angstrom": [10.5, 10.5, 29.0], "elements": "Si O Si O O O O Si Si Si O Si Si O O O O O Si O O O Si Si O O Si O O Si Si O Si O O O O O Si O O Si O O O O O Si Si O O O O Si Si O O O O O O Si Si O O O O Si O Si O O O Hf Hf O Hf Hf O Hf Hf O O O O O O O O O Hf Hf Hf O O O O O O O Hf Hf Hf Hf O O O O Hf O O O Hf O O Hf O O O O O Hf O O O O O Hf O O O O Hf O Hf Hf Hf Hf O O O O O Hf B O O O O O O O O Al Al O Al Al O B O Al Al O", "tags": "11111001000011011001110101010110000100111000010100101100000111001011101122211121121121111122211112121112121211111212221211212212111211111211122111111111111111111111", "positions_angstrom": [[6.388, 6.954, 9.862], [9.858, 2.135, 13.129], [1.832, 4.474, 10.813], [0.596, 8.367, 10.727], [7.3, 0.36, 10.124], [4.228, 0.771, 6.214], [3.615, 0.023, 8.569], [0.005, 6.886, 10.32], [8.544, 1.323, 6.33], [1.654, 8.799, 6.834], [7.317, 7.693, 6.311], [6.32, 3.353, 6.366], [3.527, 5.866, 14.107], [7.115, 3.302, 10.357], [10.498, 6.438, 8.755], [0.359, 8.05, 16.161], [9.109, 6.695, 11.112], [3.289, 8.769, 6.665], [4.272, 9.977, 7.184], [6.837, 8.405, 10.374], [10.122, 4.893, 13.571], [10.28, 0.295, 15.073], [1.027, 1.058, 6.046], [5.826, 3.094, 9.369], [3.034, 5.487, 8.231], [4.784, 2.141, 10.171], [7.544, 6.204, 6.954], [0.49, 10.334, 12.528], [8.376, 9.32, 8.194], [4.868, 1.331, 11.603], [6.781, 3.282, 11.955], [3.107, 3.1, 7.34], [0.102, 6.146, 7.176], [7.594, 2.522, 5.782], [7.888, 10.376, 5.914], [7.989, 3.839, 12.839], [9.104, 5.886, 6.647], [1.35, 9.315, 8.376], [0.523, 9.976, 10.936], [9.775, 0.052, 10.11], [0.903, 5.777, 11.092], [2.081, 4.222, 7.876], [1.308, 1.248, 7.651], [0.946, 4.78, 6.868], [2.177, 1.953, 5.267], [1.699, 3.42, 11.973], [8.712, 1.345, 7.974], [6.635, 9.785, 11.194], [7.343, 9.203, 6.914], [6.665, 4.953, 6.374], [3.245, 4.286, 14.178], [1.139, 9.95, 5.787], [5.074, 10.244, 11.321], [4.076, 5.616, 9.415], [8.544, 0.18, 9.098], [5.803, 9.532, 7.306], [6.145, 2.661, 7.845], [0.892, 7.412, 6.526], [7.179, 6.339, 8.533], [6.329, 6.064, 11.232], [1.49, 3.805, 9.345], [9.304, 3.534, 13.724], [2.012, 0.276, 8.762], [4.918, 3.121, 5.529], [3.325, 5.165, 10.774], [10.025, 1.533, 5.685], [1.75, 0.388, 10.344], [0.315, 0.968, 13.67], [5.225, 4.55, 9.14], [3.613, 2.255, 6.04], [4.804, 7.054, 9.423], [7.213, 9.738, 12.72], [2.055, 9.594, 21.884], [9.061, 7.923, 23.014], [0.322, 5.486, 21.406], [8.352, 7.404, 17.087], [9.023, 2.546, 20.793], [8.888, 1.476, 16.603], [9.07, 4.496, 21.911], [3.81, 5.478, 17.498], [5.573, 7.943, 19.299], [7.311, 6.678, 23.142], [7.084, 5.191, 15.774], [7.542, 0.872, 20.557], [5.559, 1.53, 22.588], [7.427, 2.788, 17.185], [4.919, 9.544, 17.782], [4.051, 6.126, 19.425], [2.067, 4.602, 17.589], [1.971, 9.928, 17.885], [3.802, 0.195, 22.421], [7.303, 0.194, 22.433], [5.558, 7.931, 23.008], [7.516, 8.718, 19.41], [3.855, 3.607, 20.402], [1.708, 1.651, 14.246], [3.772, 1.086, 20.655], [3.813, 9.117, 23.724], [2.762, 7.391, 17.506], [9.061, 1.526, 22.604], [4.022, 8.516, 16.293], [1.776, 0.556, 16.162], [3.587, 0.35, 18.745], [3.822, 5.489, 21.404], [3.617, 8.916, 19.752], [2.06, 1.53, 22.586], [7.266, 6.091, 19.488], [2.05, 7.024, 21.207], [6.813, 7.05, 15.8], [10.329, 8.659, 19.196], [2.088, 2.033, 18.935], [0.436, 2.018, 16.785], [2.171, 2.62, 20.85], [5.572, 4.503, 21.901], [8.024, 6.93, 13.79], [0.3, 0.192, 22.431], [5.552, 7.023, 21.202], [3.811, 6.676, 23.145], [8.944, 10.13, 17.406], [0.307, 9.112, 23.733], [9.02, 3.242, 15.309], [9.009, 10.244, 19.477], [7.301, 9.116, 23.733], [5.555, 7.115, 17.436], [2.07, 4.5, 21.903], [0.312, 6.672, 23.151], [7.301, 3.48, 20.395], [7.326, 5.487, 21.404], [0.332, 3.527, 20.272], [9.209, 1.778, 18.73], [4.224, 6.414, 15.543], [5.56, 9.596, 21.872], [5.544, 2.102, 16.891], [0.024, 0.776, 20.571], [0.617, 3.472, 18.162], [9.003, 6.951, 19.036], [5.551, 2.589, 20.77], [2.057, 7.926, 23.013], [4.845, 3.872, 16.998], [0.404, 6.202, 19.479], [5.318, 1.675, 18.79], [9.064, 7.02, 21.206], [9.055, 9.59, 21.887], [1.843, 7.971, 19.196], [5.473, 5.561, 12.184], [10.141, 7.825, 13.587], [5.697, 8.755, 15.086], [2.459, 9.308, 15.165], [4.676, 6.313, 13.001], [5.51, 4.211, 12.371], [6.999, 0.836, 15.558], [3.733, 1.668, 12.631], [3.654, 1.115, 16.621], [9.37, 8.737, 16.474], [9.413, 6.234, 12.754], [2.207, 6.779, 13.98], [1.21, 7.995, 14.67], [2.699, 2.881, 13.278], [9.455, 4.689, 17.784], [8.853, 7.976, 14.047], [8.36, 8.905, 14.965], [6.878, 9.964, 14.429], [8.23, 4.254, 16.616], [6.292, 1.796, 12.333]]}, "structure_after_r2SCAN": {"cell_angstrom": [10.5, 10.5, 29.0], "elements": "Si O Si O O O O Si Si Si O Si Si O O O O O Si O O O Si Si O O Si O O Si Si O Si O O O O O Si O O Si O O O O O Si Si O O O O Si Si O O O O O O Si Si O O O O Si O Si O O O Hf Hf O Hf Hf O Hf Hf O O O O O O O O O Hf Hf Hf O O O O O O O Hf Hf Hf Hf O O O O Hf O O O Hf O O Hf O O O O O Hf O O O O O Hf O O O O Hf O Hf Hf Hf Hf O O O O O Hf B O O O O O O O O Al Al O Al Al O B O Al Al O", "tags": "11111001000011011001110101010110000100111000010100101100000111001011101122211121121121111122211112121112121211111212221211212212111211111211122111111111111111111111", "positions_angstrom": [[6.399, 6.931, 9.85], [9.919, 1.953, 13.03], [1.767, 4.425, 10.815], [0.653, 8.295, 10.674], [7.29, 0.36, 10.097], [4.228, 0.771, 6.214], [3.615, 0.023, 8.569], [-0.039, 6.867, 10.303], [8.544, 1.323, 6.33], [1.654, 8.799, 6.834], [7.317, 7.693, 6.311], [6.32, 3.353, 6.366], [3.604, 5.753, 13.925], [7.164, 3.257, 10.285], [10.498, 6.438, 8.755], [0.457, 7.809, 16.018], [9.073, 6.699, 11.081], [3.289, 8.769, 6.665], [4.272, 9.977, 7.184], [6.844, 8.392, 10.301], [10.272, 4.703, 13.593], [10.36, 0.113, 15.003], [1.027, 1.058, 6.046], [5.828, 3.068, 9.368], [3.034, 5.487, 8.231], [4.828, 2.088, 10.185], [7.544, 6.204, 6.954], [0.559, 10.163, 12.502], [8.376, 9.32, 8.194], [4.956, 1.287, 11.613], [6.905, 3.224, 11.89], [3.107, 3.1, 7.34], [0.102, 6.146, 7.176], [7.594, 2.522, 5.782], [7.888, 10.376, 5.914], [8.186, 3.765, 12.676], [9.104, 5.886, 6.647], [1.35, 9.315, 8.376], [0.54, 9.9, 10.898], [9.762, -0.015, 10.124], [0.719, 5.656, 11.172], [2.081, 4.222, 7.876], [1.308, 1.248, 7.651], [0.946, 4.78, 6.868], [2.177, 1.953, 5.267], [1.703, 3.294, 11.904], [8.712, 1.345, 7.974], [6.677, 9.744, 11.149], [7.343, 9.203, 6.914], [6.665, 4.953, 6.374], [3.291, 4.191, 14.026], [1.139, 9.95, 5.787], [5.126, 10.198, 11.346], [4.037, 5.606, 9.452], [8.544, 0.18, 9.098], [5.803, 9.532, 7.306], [6.145, 2.661, 7.845], [0.892, 7.412, 6.526], [7.179, 6.339, 8.533], [6.451, 6.001, 11.174], [1.452, 3.811, 9.327], [9.416, 3.362, 13.651], [2.012, 0.276, 8.762], [4.918, 3.121, 5.529], [3.203, 5.211, 10.783], [10.025, 1.533, 5.685], [1.735, 0.374, 10.338], [0.38, 0.814, 13.616], [5.167, 4.508, 9.226], [3.613, 2.255, 6.04], [4.798, 7.021, 9.479], [7.327, 9.64, 12.627], [2.174, 9.211, 21.658], [9.18, 7.539, 22.789], [0.441, 5.103, 21.18], [8.438, 7.098, 16.87], [9.137, 2.168, 20.573], [8.98, 1.232, 16.53], [9.189, 4.113, 21.686], [3.977, 5.22, 17.25], [5.677, 7.612, 19.104], [7.43, 6.294, 22.916], [7.118, 4.914, 15.577], [7.638, 0.489, 20.347], [5.678, 1.147, 22.363], [7.5, 2.555, 17.085], [5.038, 9.239, 17.592], [4.153, 5.77, 19.198], [2.207, 4.38, 17.283], [2.038, 9.673, 17.766], [3.921, -0.188, 22.196], [7.422, -0.189, 22.207], [5.677, 7.548, 22.782], [7.596, 8.358, 19.218], [3.974, 3.239, 20.195], [1.754, 1.529, 14.179], [3.871, 0.736, 20.445], [3.932, 8.734, 23.499], [2.893, 7.138, 17.301], [9.18, 1.143, 22.379], [4.102, 8.299, 16.081], [1.844, 0.369, 16.102], [3.726, 0.026, 18.552], [3.941, 5.106, 21.179], [3.735, 8.581, 19.558], [2.179, 1.147, 22.361], [7.402, 5.694, 19.26], [2.169, 6.64, 20.982], [6.896, 6.776, 15.579], [10.414, 8.243, 18.957], [2.224, 1.795, 18.678], [0.491, 1.866, 16.672], [2.284, 2.254, 20.624], [5.691, 4.12, 21.676], [8.167, 6.66, 13.672], [0.42, -0.191, 22.206], [5.671, 6.64, 20.976], [3.93, 6.292, 22.919], [9.009, 9.834, 17.241], [0.426, 8.729, 23.507], [9.054, 2.995, 15.194], [9.093, 9.837, 19.288], [7.42, 8.732, 23.507], [5.671, 6.812, 17.251], [2.19, 4.117, 21.677], [0.431, 6.288, 22.925], [7.419, 3.106, 20.198], [7.445, 5.104, 21.178], [0.44, 3.173, 20.062], [9.25, 1.431, 18.583], [4.349, 6.234, 15.349], [5.679, 9.212, 21.647], [5.658, 1.81, 16.693], [0.153, 0.377, 20.342], [0.768, 3.352, 17.975], [9.141, 6.494, 18.756], [5.672, 2.22, 20.56], [2.176, 7.543, 22.787], [4.92, 3.569, 16.748], [0.573, 5.758, 19.234], [5.431, 1.359, 18.594], [9.183, 6.636, 20.981], [9.174, 9.207, 21.661], [1.967, 7.647, 18.985], [5.613, 5.505, 12.122], [10.256, 7.609, 13.45], [5.803, 8.52, 14.914], [2.506, 9.151, 15.038], [4.754, 6.256, 12.856], [5.669, 4.166, 12.36], [7.077, 0.587, 15.461], [3.838, 1.617, 12.658], [3.771, 0.797, 16.452], [9.449, 8.45, 16.323], [9.629, 5.986, 12.603], [2.314, 6.687, 13.804], [1.285, 7.849, 14.519], [2.704, 2.768, 13.213], [9.505, 4.509, 17.596], [8.963, 7.731, 13.897], [8.473, 8.677, 14.8], [6.994, 9.731, 14.33], [8.253, 4.011, 16.465], [6.398, 1.752, 12.304]]}, "run_times": ["melt and quench of 2 cells with the learned potential PET-MAD, 64 runs (164 atoms): 2,180 to 7,327 s each on 4 vCPUs (AMD EPYC, Intel Xeon).", "r²SCAN relaxation, 128 runs (164 atoms): 112 to 1,046 s each on 16 vCPUs (AMD EPYC, Intel Xeon).", "HSE06 single point, 4 runs (164 atoms): 366 to 703 s each on 16 vCPUs (AMD EPYC)."]}